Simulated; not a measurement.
{"fragment": "Mo(CH3NCH2)", "formula": "MoC2H5N", "face": "Mo(321)", "about": "Part of a network of reactions for the thermal atomic layer deposition of Mo on itself. The slab was cut from the crystal at rev-vdW-DF2's lattice (a = 3.149 Å), and is 8.2 Å thick, with its lowest 45% of atoms held. It has narrow (110) terraces, between close-packed steps. In rev-vdW-DF2's tests of this slab with Cl, CO and an adatom, a finer k-mesh than the energies' moved an energy of adsorption by up to 0.02 eV (0.9%), a wider cell (where the site was the same) by 0.010 eV (0.5%), and more held layers by 0.007 eV (0.4%), where the percentages are of those energies' mean size.", "method": "Plane-wave PAW DFT. rev-vdW-DF2 made the structures and vibrations, from starts that learned potentials proposed, and r²SCAN+rVV10, optB88-vdW and RPBE are single points on those structures. optB88-vdW is close kin to rev-vdW-DF2, so their agreement shows little, and RPBE has no dispersion, so it binds large fragments too weakly. A star marks what is adsorbed. Each fragment is alone in its cell on a clean face, where a film that grows is crowded and rough. Energies are electronic, with no zero-point energy unless they say so. The slab is Mo66, with its lowest 30 atoms held, in a cell of 1.11 nm² by 25 Å, with a dipole correction. Its k-mesh is 2×2 shifted for structures and 3×3 for energies, which are extrapolated from a Gaussian smearing of 0.2 eV. Each energy had a search for lower electronic states. rev-vdW-DF2's also tested for a magnet, and the other methods have spin only where it found one. Free molecules and solids were relaxed in rev-vdW-DF2 too, in cells and meshes of their own, and each method has one cutoff for them and the slab. Atoms count as bonded within 1.22 times the sum of their covalent radii plus 0.1 Å, and hollows of different stacking aren't told apart. Wavenumbers are with the slab held still, so by the reduced mass the stretch of a bond to one of its atoms is too low, by up to about half where that atom is much the lighter.", "search": "The learned potential PET-MAD relaxed 112 starts, which were made by docking it at random sites. It then tried 64 changes to the lowest. Another learned potential relaxed 144 more starts. DFT relaxed 4 of the proposed structures.", "known_errors": ["Against 9 binding energies of H, O and small molecules on Ru, Rh and Ir, derived from measurements, the mean absolute error was 0.33 eV (29% of the mean size) in rev-vdW-DF2, 0.49 (43%) in r²SCAN+rVV10, 0.33 (29%) in optB88-vdW and 0.29 (25%) in RPBE. In rev-vdW-DF2, all of them were too strong. RPBE's error is mostly that of NH₃ and two alkanes, which it binds too weakly or not at all. In rev-vdW-DF2, 7 differences between them of over 0.2 eV (0.61 on average) were 25% off, and 100% had the right sign. So rev-vdW-DF2 missed our pass mark (0.2 eV and 25%, with differences under 50% off and 85% right in sign). Trends between faces are barely tested. No measured case had a halogen, a precursor or a large ligand, or was on Mo or a compound.", "In all 26 whole reactions that were checked against tabulated enthalpies (of metal halides, carbonyls and RuO₄), all four methods put the way from the gaseous precursor to the film too far uphill, by a mean 1.6 to 1.9 eV a molecule (47% to 57% of the mean size). Their spread doesn't show this error, and how it's shared among the steps is unknown.", "A random 75 early fragments were searched again, about three times as hard and from another seed. In rev-vdW-DF2 that found a state over 0.1 eV lower (3% of a mean formation energy) in 6 of them, by at most 0.8 eV. The larger ones among them had had about 50 to 65 starts on PET-MAD, where later ones have 112."], "first_starts_that_became_something_else_on_PET-MAD": {"Mo* + CH3NCH2*": 4}, "formation_energy_eV": {"reaction": "Mo(solid) + 2 CH4(g) + NH3(g) → Mo(CH3NCH2)* + 3 H2(g)", "rev-vdW-DF2": 0.94, "r²SCAN+rVV10": 1.07, "optB88-vdW": 0.91, "RPBE": 1.98, "range": "1.07 eV, 87% of their mean size (0.16 eV without RPBE)", "signs": "agree"}, "in_rev-vdW-DF2": {"bonded": "Mo to 6 Mo; C to 2 Mo; N to 1 Mo", "bonds_to_the_slab_Å": {"Mo1–Mo(s)": [2.46, 2.51, 2.64, 2.92, 3.02, 3.19], "C2–Mo(s)": [2.32, 2.35], "N5–Mo(s)": [2.12]}, "own_bonds_Å": {"C2–H3": 1.1, "C2–H4": 1.12, "Mo1–N5": 2.19, "C2–N5": 1.44, "N5–C6": 1.47, "C6–H7": 1.1, "C6–H8": 1.1, "C6–H9": 1.1}, "bader_charge_e": -0.57, "bader_charges_e": {"Mo1": 0.22, "C2": -0.06, "H3": 0.02, "H4": 0.01, "N5": -1.11, "C6": 0.32, "H7": -0.0, "H8": 0.01, "H9": 0.01}, "work_function_eV": {"clean": 4.45, "with_it": 3.93}, "d_band_centre_of_the_bonded_atoms_when_clean_eV": -0.19, "largest_move_of_a_slab_atom_Å": 0.17, "wavenumbers_cm-1": "85 106 115 138 182 200 227 243 343 388 498 601 852 997 1051 1085 1146 1174 1372 1395 1424 1436 2771 2896 2952 2954 2974", "poses_and_their_eV_above_it_on_the_structures_mesh": [["Mo to 6 Mo; C to 2 Mo; N to 1 Mo", 0.0], ["Mo to 6 Mo; C to 3 Mo; N to 1 Mo", 0.04], ["Mo to 6 Mo; C to 2 Mo; N to 1 Mo", 0.18], ["Mo to 6 Mo; C to 3 Mo; H to 1 Mo; N to 1 Mo", 0.24]], "structure_Å": "Mo1 0.00 0.00 0.75; C2 0.37 -2.98 1.95; H3 0.05 -3.71 2.71; H4 1.48 -2.87 1.94; N5 -0.33 -1.72 2.05; C6 -1.16 -1.57 3.25; H7 -1.79 -0.67 3.15; H8 -1.83 -2.44 3.39; H9 -0.53 -1.46 4.15; Mo(s) -1.03 0.25 -1.48; Mo(s) 0.99 -1.65 -1.45; Mo(s) 1.92 0.77 -0.68; Mo(s) -0.07 2.66 -0.67; Mo(s) -3.05 -0.52 -0.01; Mo(s) -0.95 -2.39 0.14; Mo(s) 0.94 -4.29 0.07"}, "run_times": ["a search for a fragment's poses with the learned potential PET-MAD (75 atoms): 280 s on 16 vCPUs (AMD EPYC).", "relaxations with a learned potential, and not DFT (75 atoms): 12 s on one shared H100.", "rev-vdW-DF2 relaxation of a slab, 5 runs (66 to 75 atoms): 29 to 189 s each on 16 vCPUs (AMD EPYC, Intel Xeon).", "rev-vdW-DF2 single point on a slab, with a search for lower electronic states, 4 runs (66 to 75 atoms): 16 to 592 s each on 16 vCPUs (AMD EPYC, Intel Xeon).", "r²SCAN+rVV10 single point on a slab, with a search for lower electronic states, 2 runs (66 to 75 atoms): 117 to 150 s each on 16 vCPUs (AMD EPYC).", "optB88-vdW single point on a slab, with a search for lower electronic states, 2 runs (66 to 75 atoms): 36 to 51 s each on 16 vCPUs (AMD EPYC).", "RPBE single point on a slab, with a search for lower electronic states, 2 runs (66 to 75 atoms): 34 to 183 s each on 16 vCPUs (AMD EPYC, Intel Xeon).", "rev-vdW-DF2 force constants of an adsorbate by finite differences in the DFT code, 2 runs (75 atoms): 1,109 to 2,352 s each on 16 vCPUs (Intel Xeon)."]}